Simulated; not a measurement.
{"material": "A free film of polar orthorhombic (Pca2₁) ZrO2 with (001) faces, 6 layers of cations thick, in a 1×2 cell, at its crystal's own lattice, with 1 × (F⁻ added on the polarisation's positive face and O replaced by F on its negative one) in the cell", "series": ["A free film of polar orthorhombic (Pca2₁) ZrO2 with (001) faces, 6 layers of cations thick, in a 1×2 cell, at its crystal's own lattice. What changes is what cancels the polarisation's bound charge.", "A free film of a compound in the phase polar orthorhombic (Pca2₁) with (001) faces, 6 layers of cations thick, in a 1×2 cell, at its crystal's own lattice, with 1 × (F⁻ added on the polarisation's positive face and O replaced by F on its negative one) in the cell. What changes is the compound.", "A free film of polar orthorhombic (Pca2₁) ZrO2 with (001) faces, 6 layers of cations thick, in a 1×2 cell, at its crystal's own lattice, with n × (F⁻ added on the polarisation's positive face and O replaced by F on its negative one) in the cell. What changes is the number n."], "method": "Plane-wave PAW DFT in VASP 6.6.1, with static nuclei and a 600 eV cutoff, on a neutral periodic film of Zr24O47F2 with 14 Å of vacuum and a dipole correction. It was cut from the crystal's r²SCAN+rVV10 structure (indexed on a cell of 5.273, 5.062 and 5.085 Å at 90.0°, 90.0° and 90.0°), with a face of 5.062 × 10.546 Å at 90.0°. Energies are on a 2×1 k-mesh that is shifted off Γ. Levels are on a 2×1 one with Γ, which can miss a band's edge, and so are HSE06's energies, as differences from r²SCAN+rVV10's. One-shot HSE06 is HSE06's energy and levels on r²SCAN+rVV10's orbitals, without self-consistency. There is no vibrational energy, substrate or electrode. The learned potential PET-MAD, with an electrostatic term of ours, relaxed 768 arrangements of a face on 1 cut of the crystal, with the inside held, and then 48 whole films. It also relaxed 4 starts made from the forms that like films take at another thickness or strain, in a smaller cell or in a like compound. With steps from PET-MAD, r²SCAN+rVV10 relaxed 4 structures, and this is the lowest that keeps the phase. The others ended +0.12, +0.32 and +0.46 eV from it. No larger cell was searched, and no other phase unless this film or a like one fell into it. Its cations were cut only as they can be in the face's smallest cell. Every atom was free, with no symmetry. The other functionals' values are single points on that structure and on its crystal's. By our own marks, a film keeps its phase if at most a twentieth of its middle layers' bonds break, as few are new, and as vectors they lie within 0.35 Å of the crystal's on average. A bond that moves by over 1.2 Å counts as broken.", "known_errors": ["We have no measured energy for this sort of ending.", "The crystals' ionisation energies in HSE06, one-shot or self-consistent, against 9 from photoemission on oxides and GaN: 7% off on average (our mark is 10%), and 3 are too large in size; the changes between them are 71% off (mark 50%), and 24 of 27 go the right way. This missed our marks.", "A search with twice the effort, from another seed, found a lower form, by over 0.02 J/m², in 3 of 34 films with an ending or moved ions that keep their phase. The largest gain was 0.09 J/m², or 8% of their mean surface energy.", "The records give the forms so found, but a film with no such start may have missed as much.", "In PBEsol, Quantum ESPRESSO's energies for each area differ from VASP's by 1.1% on average, in 82 of our bare films.", "On average over the 319 of our bare ZrO2 films that had both, one-shot HSE06 differs from self-consistent HSE06 by 0.2% in the energy for each area, +0.05 eV (+0.6%) in the ionisation energy and +0.12 eV (+2.4%) in the gap."], "doubts": ["Some of these results are doubtful; see the notes after them."], "thickness_at_the_crystal's_density_nm": 1.53, "r²SCAN+rVV10_phase": "Of the 84 bonds that its middle has as cut, it has broken 2, and it has made 2 new. As vectors they lie 0.28 Å from the crystal's. The coordination there is 6.5. So it keeps its phase.", "energies": {"about": "The film's energy over that of its crystal and the gases, for the area of its two faces, so it's their mean. The cell takes up 2 HF and gives off 1 H2O, as free molecules at 0 K.", "excess_energy_J_per_m2": {"r²SCAN+rVV10": 1.577, "r²SCAN": 1.331, "PBEsol": 1.266, "LDA": 1.489, "one-shot HSE06": 1.224, "HSE06": 1.221, "spread_as_percent_of_the_main_value": 23}, "the_compound's_usual_phase": "monoclinic (P2₁/c)", "the_film's_energy_over_that_phase's_crystal_and_the_gases_meV_per_cation": {"r²SCAN+rVV10": 472.6, "r²SCAN": 419.6, "PBEsol": 403.9, "LDA": 453.5, "one-shot HSE06": 402.3, "HSE06": 401.6}, "its_own_crystal's_part_of_that_meV_per_cation": {"r²SCAN+rVV10": 34.8, "r²SCAN": 50.0, "PBEsol": 52.3, "LDA": 40.1, "one-shot HSE06": 62.4, "HSE06": 62.7}, "energy_of_the_change_from_the_bare_film_eV": {"for": "each pair of charges", "r²SCAN+rVV10": -0.969, "r²SCAN": -0.634, "PBEsol": -0.714, "LDA": -1.388, "one-shot HSE06": -0.348, "HSE06": -0.366, "methods_agree_on_the_sign": "yes"}}, "r²SCAN+rVV10_stress": {"about": "The film's stress beyond its crystal's, as the mean of its two faces. It's positive where a face would shrink, and x is along the cell's first axis.", "excess_stress_N_per_m": {"xx": -1.33, "yy": 2.7, "xy": 1.0}}, "r²SCAN+rVV10_polarisation": {"the_crystal's_bound_charge_by_formal_charges": "1.82 e on each face of the cell (55 μC/cm²), positive on the bottom", "opposite_charge_of_the_moved_ions_e": 1, "cations'_mean_shift_against_the_anions_along_x_y_and_the_normal_A": {"in_the_crystal": [0.0, 0.0, -0.289], "in_the_film's_middle": [-0.044, -0.002, -0.161]}, "about_that_shift": "The film's is the crystal's, plus the mean change in each middle cation's offset from the centre of the 8 anions that are its nearest in the unstrained crystal.", "that_shift_in_the_middle_along_the_crystal's_as_percent_of_it": 56}, "levels_eV": {"the_top's_vacuum_over_the_bottom's": {"r²SCAN+rVV10": -0.45, "r²SCAN": -0.45, "PBEsol": -0.41, "LDA": -0.41, "HSE06": -0.53}, "about_the_edges": "Against the vacuum beside each face. The film's own edges are its last filled and first empty levels, wherever in the film they lie. The crystal's edges are those of the bulk, placed by the mean potential at the middle layers' cations, so they leave out surface states and confinement.", "the_film's_own_edges": {"r²SCAN+rVV10": {"top": {"ionisation_energy": 7.71, "electron_affinity": 3.68}, "bottom": {"ionisation_energy": 8.17, "electron_affinity": 4.13}, "gap": 4.03}, "one-shot HSE06": {"top": {"ionisation_energy": 8.47, "electron_affinity": 3.23}, "bottom": {"ionisation_energy": 8.92, "electron_affinity": 3.69}, "gap": 5.23}, "HSE06": {"top": {"ionisation_energy": 8.41, "electron_affinity": 3.28}, "bottom": {"ionisation_energy": 8.94, "electron_affinity": 3.81}, "gap": 5.13}}, "the_crystal's_edges": {"r²SCAN+rVV10": {"top": {"ionisation_energy": 7.77, "electron_affinity": 3.39}, "bottom": {"ionisation_energy": 8.23, "electron_affinity": 3.85}, "gap": 4.38}, "one-shot HSE06": {"top": {"ionisation_energy": 8.52, "electron_affinity": 2.91}, "bottom": {"ionisation_energy": 8.98, "electron_affinity": 3.37}, "gap": 5.61}, "HSE06": {"top": {"ionisation_energy": 8.52, "electron_affinity": 3.01}, "bottom": {"ionisation_energy": 9.04, "electron_affinity": 3.54}, "gap": 5.5}}}, "r²SCAN+rVV10_structure": {"about": "Coordinations are Hoppe's effective ones, with their weighted bond lengths. An anion's charge is Bader's, with its hydrogens'. A face's anions are those down to 1.2 Å under its outer layer of cations.", "space_group_within_0.05_A": "P1", "its_cut_leaves_two_like_faces": false, "the_crystal": {"coordination": 6.8, "bond_A": 2.148, "bader_charge_e": 2.68, "anions": ["8 O on 3 cations at 2.12 Å, -1.33 e", "8 O on 4 cations at 2.19 Å, -1.35 e"]}, "layers_of_cations_from_the_top": {"coordination": [5.3, 6.7, 6.7, 6.3, 6.7, 5.2], "bond_A": [2.066, 2.159, 2.157, 2.136, 2.147, 2.074], "bader_charge_e": [2.61, 2.68, 2.68, 2.67, 2.67, 2.62]}, "spacings_between_them_A": [2.555, 2.589, 2.55, 2.588, 2.482], "their_changes_from_the_crystal's_percent": [0.5, 1.8, 0.3, 1.8, -2.4], "each_face's_anions_and_any_foreign_ones_inside": {"top": ["1 F on 2 cations at 2.18 Å, -0.78 e", "3 O on 2 cations at 1.97 Å, -1.23 e", "2 O on 3 cations at 2.14 Å, -1.35 e", "1 O on 4 cations at 2.26 Å, -1.37 e"], "bottom": ["1 F on 2 cations at 2.14 Å, -0.76 e", "4 O on 2 cations at 1.98 Å, -1.23 e", "3 O on 4 cations at 2.27 Å, -1.37 e"]}, "cell_A": [[5.062, 0.0, 0.0], [0.0, 10.546, 0.0], [0.0, 0.0, 29.3]], "fractional_positions": {"O": "0.4250 0.3397 0.7613; 0.9840 0.1161 0.7563; 0.4607 0.6239 0.7562; 0.9224 0.3648 0.7007; 0.1015 0.9009 0.6924; 0.4912 0.1167 0.6869; 0.4276 0.3694 0.6731; 0.0689 0.6503 0.6724; 0.5611 0.6045 0.6705; 0.5835 0.8615 0.6675; 0.9897 0.1265 0.6650; 0.0578 0.3372 0.6055; 0.0703 0.8450 0.5985; 0.5451 0.1466 0.5950; 0.9637 0.5817 0.5917; 0.5399 0.3995 0.5871; 0.4786 0.6491 0.5852; 0.5453 0.8978 0.5815; 0.0743 0.0911 0.5807; 0.0477 0.4188 0.5150; 0.9474 0.6830 0.5115; 0.0636 0.9261 0.5081; 0.4899 0.1144 0.5041; 0.9876 0.1701 0.5031; 0.5208 0.3655 0.5000; 0.4630 0.6182 0.4975; 0.5420 0.8666 0.4931; 0.9161 0.5632 0.4303; 0.0547 0.3251 0.4286; 0.0769 0.8288 0.4262; 0.5204 0.1380 0.4163; 0.5129 0.3876 0.4102; 0.4557 0.6372 0.4097; 0.0309 0.0906 0.4062; 0.5473 0.8899 0.4050; 0.9452 0.6729 0.3497; 0.0205 0.4110 0.3425; 0.0219 0.9003 0.3362; 0.4576 0.1276 0.3318; 0.4987 0.3684 0.3236; 0.4692 0.6272 0.3188; 0.9569 0.1393 0.3138; 0.5076 0.8831 0.3126; 0.9680 0.6110 0.2600; 0.0066 0.3291 0.2532; 0.0046 0.8892 0.2495; 0.4776 0.1164 0.2434", "F": "0.5532 0.8896 0.7542; 0.5034 0.4112 0.2387", "Zr": "0.6111 0.4689 0.7265; 0.2059 0.2341 0.7200; 0.7950 0.0054 0.7143; 0.3498 0.7459 0.7087; 0.7352 0.2682 0.6380; 0.2851 0.9988 0.6305; 0.2715 0.5111 0.6268; 0.7839 0.7332 0.6254; 0.2563 0.2531 0.5487; 0.7708 0.0177 0.5422; 0.7318 0.5176 0.5383; 0.2804 0.7746 0.5381; 0.7347 0.2499 0.4591; 0.2510 0.4879 0.4557; 0.2813 0.9935 0.4532; 0.7531 0.7377 0.4513; 0.2512 0.2605 0.3720; 0.7013 0.5165 0.3650; 0.2895 0.7688 0.3650; 0.7427 0.0235 0.3640; 0.8213 0.7645 0.2896; 0.2333 0.0132 0.2817; 0.1973 0.4719 0.2798; 0.6794 0.2488 0.2760"}}, "notes_on_the_results": {"doubts": ["By formal charges, the crystal's polarisation and any moved ions leave over 11 μC/cm² on each face. So its energy and stress include those of the field and the changed polarisation throughout it, and aren't its faces' own.", "The bare film leaves this phase, so the energy of the change from it includes that, and is only rough. "]}, "run_times": ["a crystal's r²SCAN+rVV10 relaxation in VASP, with steps from PET-MAD, 10 runs (12 to 24 atoms): 274 to 1,537 s each on 16 vCPUs (AMD EPYC, Intel Xeon).", "a search of the faces with the learned potential PET-MAD, 5 runs (36 to 73 atoms): 276 to 636 s each on 16 vCPUs (AMD EPYC, Intel Xeon).", "a film's r²SCAN+rVV10 relaxation in VASP, with steps from PET-MAD, 16 runs (36 to 73 atoms): 654 to 2,523 s each on 16 vCPUs (AMD EPYC, Intel Xeon).", "relaxations with the learned potential PET-MAD, 4 runs (36 to 73 atoms): 47 to 110 s each on 8 vCPUs (AMD EPYC, Intel Xeon).", "a film's single points in VASP, in r²SCAN+rVV10, r²SCAN, PBEsol and the LDA, with Bader's charges by critic2, 2 runs (36 to 73 atoms): 558 to 1,820 s each on 16 vCPUs (AMD EPYC).", "a film's one-shot HSE06 single point in VASP, after one in r²SCAN+rVV10, 2 runs (36 to 73 atoms): 393 to 1,221 s each on 16 vCPUs (AMD EPYC).", "a film's HSE06 single point in VASP, after one in r²SCAN+rVV10, 2 runs (36 to 73 atoms): 1,813 to 3,853 s each on 32 vCPUs (AMD EPYC, Intel Xeon).", "a crystal's single points in VASP, in r²SCAN+rVV10, r²SCAN, PBEsol and the LDA, with Bader's charges by critic2, 2 runs (12 to 24 atoms): 222 to 511 s each on 8 vCPUs (AMD EPYC).", "a crystal's one-shot HSE06 single point in VASP, after one in r²SCAN+rVV10 (24 atoms): 177 s on 16 vCPUs (AMD EPYC).", "a crystal's HSE06 single point in VASP, after one in r²SCAN+rVV10, 3 runs (12 to 24 atoms): 675 to 1,197 s each on 32 vCPUs (AMD EPYC, Intel Xeon).", "a crystal's single points in VASP, in r²SCAN+rVV10, r²SCAN, PBEsol and the LDA, with Bader's charges by critic2, 2 runs (12 atoms): 179 to 240 s each on 16 vCPUs (AMD EPYC).", "a crystal's one-shot HSE06 single point in VASP, after one in r²SCAN+rVV10, 3 runs (12 atoms): 152 to 197 s each on 8 vCPUs (AMD EPYC).", "a crystal's HSE06 single point in VASP, after one in r²SCAN+rVV10 (12 atoms): 718 s on 16 vCPUs (AMD EPYC).", "a crystal's r²SCAN+rVV10 relaxation in VASP, with steps from PET-MAD, 2 runs (12 atoms): 330 to 446 s each on 8 vCPUs (Intel Xeon).", "a molecule's r²SCAN+rVV10 relaxation in VASP, and its single points in the other functionals, 2 runs (2 to 3 atoms): 457 to 496 s each on 16 vCPUs (AMD EPYC)."]}